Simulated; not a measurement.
{"formula": "Mo3Pt", "space_group": "Pm-3n", "property": "surface energy and work function", "of": {"face": "(1 1 0)", "terminations": ["Pt, with Mo at 0.88 Å beneath it as cut", "Mo, with Mo at 0.88 Å and Mo at 1.76 Å beneath it as cut"]}, "method": {"name": "r²SCAN on a slab", "program": "dft", "known_error": "In our r²SCAN tests, work functions were 0.2 eV too low on average and up to 0.7 (37 faces of 16 crystals), and five elements' mean surface energies within 21% of measurement; compounds' are untested."}, "notes": ["The surface stress is rough: in our test on one face of a metal, it went from 0.8 to 1.9 N/m with the mesh and the thickness.", "The slab's two sides differ, so its energy and stress are their means, and any pair of numbers is in the order of the terminations.", "The slab is bare and stoichiometric. A learned potential (PET-OMat) chose its cut and starting positions, from which r²SCAN relaxed it, with its middle held. A reconstruction may have been missed, and no other thickness was tried.", "The values leave out spin–orbit coupling."], "caution": "The crystal's structure or ground state is in some doubt; see the notes after the results.", "structure": {"cell": {"a": 4.985}, "sites": [["Mo", "6c", 0.25, 0, 0.5], ["Pt", "2a", 0, 0, 0]], "relaxed_in": "r²SCAN", "starting_structure": "a calculated one from the Materials Project", "slab": {"atoms": 24, "thickness_A": 10.6, "surface_cell": {"a": 4.98, "b": 7.05, "gamma": 90.0}}}, "values": {"mean_surface_energy_J_per_m2": 3.17, "work_function_eV": [4.91, 3.77], "mean_tensile_surface_stress_averaged_over_directions_N_per_m": 2.8, "outer_atoms_move_out_from_slab_middle_A": [{"Pt": -0.21}, {"Mo": -0.12}]}, "ground_state": {"method": "r²SCAN", "program": "dft", "energy_above_hull_meV_per_atom": 70, "magnetic_order": "none"}, "notes_on_the_results": {"notes": ["The cut breaks 34.2 Mo–Pt (2.79 Å) and 28.5 Mo–Mo (2.49 to 3.05 Å) bonds per nm², for the two new faces together.", "Another cut of this face gives 2.98 J/m².", "Another cut of this face gives 3.09 J/m².", "The remaining notes are on the crystal's structure and ground state.", "Learned potentials relaxed some other structures of this formula and put them higher, and DFT didn't calculate them, so one may still be lower."]}, "run_times": {"this_property": ["The learned potential PET-OMat, first guess at the structure, which DFT may not use (8 atoms): 12 s on 4 vCPUs (Intel Xeon).", "The learned potential PET-OMat, screening and relaxations of candidate slabs, 3 runs (at most 112 atoms): from 45 s (1 face) to 2.2 min (8 faces) on 16 vCPUs (Intel Xeon), summing to 3.7 min.", "r²SCAN relaxation in a fixed cell, 7 runs (cell with vacuum): from 2.7 min (32 atoms, 36 k-points, 7 steps) to 31 min (64 atoms, 18 k-points, 9 steps) on 16 vCPUs, summing to 73 min.", "r²SCAN single point, 10 runs: from 28 s (16 atoms, 832 k-points) to 8.3 min (64 atoms, 40 k-points, cell with vacuum) on 16 vCPUs (AMD EPYC), summing to 23 min.", "r²SCAN single point, 3 runs (8 atoms): from 14 s (1,573 k-points) to 47 s (1,672 k-points) on 4 vCPUs (AMD EPYC), summing to 1.7 min.", "Together these used 26 vCPU-hours.", "These runs were for 7 cuts of its faces together."]}}